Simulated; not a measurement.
{"formula": "Cs6Au2BrCl3", "space_group": "C2/m", "property": "spin–orbit splittings at the band edges", "method": {"name": "r²SCAN with spin–orbit coupling", "program": "dft", "known_error": "In our tests on 11 semiconductors with no atom heavier than tellurium, r²SCAN's split-off energies were typically 5% under the measured ones (in Carrier and Wei, arXiv:cond-mat/0403409), while its gaps are usually too narrow, and its spin splittings have had only one test against measurement (Sakano et al., arXiv:1205.3005)."}, "notes": ["The bands, and so the gap, were made self-consistent with spin–orbit coupling, with no atom moved.", "The crystal has an inversion, which with time reversal keeps every level twofold, so no band's spins are split.", "Coordinates of k are in the reciprocal axes of the conventional cell.", "The remaining notes are on the crystal's structure and ground state.", "In our tests on compounds of Rh, Ir, Pd, Pt or Au with oxygen or a halogen, the gap in r²SCAN+rVV10 was typically 30 to 50% narrower than HSE06's, which may itself be too wide."], "values": {"r²SCAN_gap_without_the_coupling_eV": 3.53, "r²SCAN_gap_with_the_coupling_eV": 3.48, "valence_top_at": "near k = (0.04, 0.46, −0.5)", "conduction_bottom_at": "zone-boundary point k = (1, 0, −0.5)", "valence_spin_splitting_meV": 0, "valence_spin_splitting_coefficient_α_eV_Å": 0, "conduction_spin_splitting_meV": 0, "conduction_spin_splitting_coefficient_α_eV_Å": 0}, "structure": {"cell": {"a": 21.758, "b": 4.961, "c": 10.005, "beta": 103.8}, "sites": [["Cs", "4i", 0.1637, 0, 0.5931], ["Cs", "4i", 0.1698, 0, 0.0805], ["Cs", "4i", 0.4983, 0, 0.2574], ["Au", "4i", 0.3322, 0, 0.6621], ["Br", "2a", 0, 0, 0], ["Cl", "2c", 0, 0, 0.5], ["Cl", "4i", 0.3339, 0, 0.1637]], "relaxed_in": "r²SCAN+rVV10", "starting_structure": "a calculated one from the Alexandria database"}, "ground_state": {"method": "r²SCAN+rVV10", "program": "dft", "energy_above_hull_meV_per_atom": 65, "magnetic_order": "none"}, "notes_on_the_results": {"notes": ["Without the coupling, neither edge is a threefold level that lies clear of the other bands, so no split-off energy is given."]}, "run_times": {"this_property": ["r²SCAN single point (12 atoms, 24 k-points): 17 s on 4 vCPUs (Intel Xeon).", "r²SCAN single point (12 atoms, 96 k-points): 13 s on 16 vCPUs (Intel Xeon).", "r²SCAN single point with band energies, 2 runs (12 atoms, 24 k-points): 14 s (bands at 35 k-points) and 25 s (bands at 63 k-points) on 16 vCPUs (Intel Xeon).", "r²SCAN+SOC single point with band energies (12 atoms, 24 k-points, with a search for the band edges over many further k-points): 29 s on 16 vCPUs (Intel Xeon).", "Together these used 23 vCPU-minutes."]}}